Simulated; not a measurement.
{"material": "ScCu4Sn", "space_group": "F-43m (216)", "method": "Plane-wave PAW DFT in our DFT code, on a perfect, fully ordered crystal, which may really be disordered, or stable only at another pressure or temperature. The main method, r²SCAN, relaxed it at 0 K within its space group, and searched its primitive cell for a lower electronic or magnetic state. Its Fermi surface is in r²SCAN, PBEsol, LAK (the meta-GGA of Lebeda, Aschebrock and Kümmel), HSE06 and r²SCAN with spin–orbit coupling, all from that structure and any moments, with no further search. Spin–orbit coupling is left out unless it's named. The interpolated bands were cut into sheets at a row of energies, for a thermal mean at 295 K, and Chambers's formula was summed over the electrons' semiclassical orbits on them, without magnetic breakdown. Except in any section on phonons, the scattering isn't calculated. Every state is assumed to have either the same mean free path λ or the same relaxation time, whose size then cancels from the weak-field Hall coefficient. In r²SCAN with spin–orbit coupling the sheets are the program's coarser ones, since the run with the usual ones failed. The Hall tensors for assumed scattering in r²SCAN with spin–orbit coupling, at 295 K, and any bands' parts of them, come instead from further runs, in which our own code summed the weak-field limit of Chambers's formula over the sheets' triangles, with no orbits. Those sheets were cut at the usual accuracy, though in r²SCAN with spin–orbit coupling without the program's optional refinement.", "definitions": "The Hall tensor R is that of E = (R B) × J, and is negative for electrons. Its mean is a third of its trace. The Hall density is 1/|eR|, from that mean, and counts the carriers only for a single round pocket. ρλ is the resistivity times an equal path, and its mean is that of the mean conductivity. The Hall mobility is the size of the mean R over the mean resistivity, so in an anisotropic metal it mixes directions. It's left out where the anisotropy is extreme, or puts it above the mobility for every choice of axes. The ballistic conductance is per area of the named plane. x lies along a, y in the plane of a and b, and z at right angles to both.", "tests": "Our tests, as shares of a Hall tensor's largest component (or of 0.5e-10 m³/C, if that is more), for assumed scattering: in the main method, finer meshes and sheets moved about 4,000 metals' tensors at 0 K by a median 0.3%, about one in 100 by over 10%, and the worst by 56%. Our own sum over the triangles stands in for the orbits where the usual sheets failed, where ρλ differs over tenfold between directions, or where the tensors at 0 and 295 K lie very far apart. In PBEsol, VASP with BoltzTraP2 repeated 131 cells of up to 8 atoms within a median 2.5% for equal paths and 5% for equal times, though a tenth were over about 20% off, and the worst 73%. The finer settings moved the mean transverse magnetoresistance at 100 T nm by a median 0.3% of itself and up to 20%, where it's over 0.001%. HSE06's k-mesh is twice as coarse as the others', and neither it nor the phonons' meshes were tested.", "lab_check": "Our Hall coefficients missed their lab check, which was fixed beforehand for equal paths. In 15 nonmagnetic compounds at room temperature, two of them silicides and none an aluminide, the main method's differed from the measured ones by a median 59%, with one sign wrong, and 5 of 14 elements' signs were wrong too. For equal times the compounds' differed by 57%, with no sign wrong. With the phonons' own scattering they differed by 39%, with no sign wrong, in the 14 that gave a value. Most of the measurements are of films or were read off figures, and three doubtful ones were left out. Other studies of three of our worst misses, which we looked for only afterwards, differ from those used by up to tenfold and lie nearer to ours, so these figures may overstate our errors up to twofold.", "doubts": ["Some of these results are doubtful; see the notes after them."], "with_the_phonons'_scattering": {"method": "The linearised Boltzmann equation was solved at 295 K, at each functional's own 0 K lattice and without spin–orbit coupling, with harmonic phonons and their couplings from density-functional perturbation theory. It leaves out thermal expansion, anharmonicity, defects and all other scattering. The mean free path is ρλ over the resistivity, averaged over three axes.", "no_result": {"r²SCAN": "Its harmonic phonons have imaginary modes, of up to 2.3i meV, beside which the scattering has no converged value."}}, "Hall_coefficient_at_295_K_for_assumed_scattering_1e-10_m3_C": {"r²SCAN": {"equal_mean_free_paths": -2.3, "equal_relaxation_times": -3.53}, "PBEsol": {"equal_mean_free_paths": -2.56, "equal_relaxation_times": -3.56}, "LAK": {"equal_mean_free_paths": -2.52, "equal_relaxation_times": -3.88}, "HSE06": {"equal_mean_free_paths": -2.22, "equal_relaxation_times": -3.68}, "r²SCAN with spin–orbit coupling": {"equal_mean_free_paths": -2.28, "equal_relaxation_times": -3.59}}, "its_mean_for_equal_paths": {"sign": "All 5 methods with a value have it negative, though they share that assumption.", "range_across_methods_1e-10_m3_C": 0.34, "as_percent_of_their_mean_size": 14.0}, "from_that_mean": {"r²SCAN": {"sign": "as of electrons", "Hall_density_1e22_per_cm3": 2.71, "Hall_density_per_atom": 0.394, "Hall_mobility_for_each_nm_of_path_cm2_V_s": 1.85}, "PBEsol": {"sign": "as of electrons", "Hall_density_1e22_per_cm3": 2.44, "Hall_density_per_atom": 0.355, "Hall_mobility_for_each_nm_of_path_cm2_V_s": 2.14}, "LAK": {"sign": "as of electrons", "Hall_density_1e22_per_cm3": 2.47, "Hall_density_per_atom": 0.36, "Hall_mobility_for_each_nm_of_path_cm2_V_s": 1.93}, "HSE06": {"sign": "as of electrons", "Hall_density_1e22_per_cm3": 2.81, "Hall_density_per_atom": 0.409, "Hall_mobility_for_each_nm_of_path_cm2_V_s": 1.79}, "r²SCAN with spin–orbit coupling": {"sign": "as of electrons", "Hall_density_1e22_per_cm3": 2.73, "Hall_density_per_atom": 0.398, "Hall_mobility_for_each_nm_of_path_cm2_V_s": 1.82}}, "by_band_in_r²SCAN_for_equal_paths": {"about": "The bands near the Fermi level, upwards in energy, but for those with next to no part. Two that a screw axis sticks together on a face of the zone count as one.", "bands": [{"percent_of_the_conductivity": 79.2, "part_of_the_mean_Hall_coefficient_1e-10_m3_C": -0.844}, {"percent_of_the_conductivity": 20.5, "part_of_the_mean_Hall_coefficient_1e-10_m3_C": -1.44}, {"percent_of_the_conductivity": 0.3, "part_of_the_mean_Hall_coefficient_1e-10_m3_C": -0.019}]}, "magnetoresistance": {"about": "The rise of the resistivity in a field, in % and to no finer than 0.001, for equal paths. It depends only on the field times the path. A mean is over fields and currents along x, y and z. These values have no lab check.", "transverse_mean": {"r²SCAN": {"100 T nm": 1.6, "1000 T nm": 32.0}, "PBEsol": {"100 T nm": 1.5, "1000 T nm": 31.0}, "LAK": {"100 T nm": 1.5, "1000 T nm": 31.0}, "HSE06": {"100 T nm": 1.6, "1000 T nm": 32.0}, "r²SCAN with spin–orbit coupling": {"100 T nm": 1.4, "1000 T nm": 32.0}}, "longitudinal_mean": {"r²SCAN": {"100 T nm": 0.94, "1000 T nm": 14.0}, "PBEsol": {"100 T nm": 0.85, "1000 T nm": 13.0}, "LAK": {"100 T nm": 0.86, "1000 T nm": 14.0}, "HSE06": {"100 T nm": 0.99, "1000 T nm": 15.0}, "r²SCAN with spin–orbit coupling": {"100 T nm": 0.8, "1000 T nm": 14.0}}}, "Fermi_surface": {"r²SCAN": {"rho_lambda_1e-16_ohm_m2": 12.4, "mean_speed_1e5_m_s": 4.15, "ballistic_conductance_1e15_S_m2": {"(001)": 0.588, "(110)": 0.606, "(111)": 0.616}}, "PBEsol": {"rho_lambda_1e-16_ohm_m2": 11.9, "mean_speed_1e5_m_s": 3.99, "ballistic_conductance_1e15_S_m2": {"(001)": 0.618, "(110)": 0.63, "(111)": 0.638}}, "LAK": {"rho_lambda_1e-16_ohm_m2": 13.1, "mean_speed_1e5_m_s": 4.11, "ballistic_conductance_1e15_S_m2": {"(001)": 0.548, "(110)": 0.576, "(111)": 0.592}}, "HSE06": {"rho_lambda_1e-16_ohm_m2": 12.4, "mean_speed_1e5_m_s": 4.89, "ballistic_conductance_1e15_S_m2": {"(001)": 0.588, "(110)": 0.607, "(111)": 0.616}}, "r²SCAN with spin–orbit coupling": {"rho_lambda_1e-16_ohm_m2": 12.5, "mean_speed_1e5_m_s": 4.11, "ballistic_conductance_1e15_S_m2": {"(001)": 0.584, "(110)": 0.602, "(111)": 0.612}}}, "at_0_K": {"Hall_coefficient_1e-10_m3_C": {"r²SCAN": {"equal_mean_free_paths": -2.05, "equal_relaxation_times": -3.44}}, "largest_change_of_a_component_with_finer_meshes_and_sheets_in_r²SCAN": {"equal_mean_free_paths": {"1e-10_m3_C": 0.0, "percent_of_the_largest_component": 0.0}, "equal_relaxation_times": {"1e-10_m3_C": 0.005, "percent_of_the_largest_component": 0.2}}}, "copper_calculated_likewise": {"Hall_coefficient_at_295_K_1e-10_m3_C": {"with_the_phonons'_scattering": {"r²SCAN": -0.399, "PBEsol": -0.389, "RPBE": -0.477}, "equal_mean_free_paths": {"r²SCAN": -0.357, "PBEsol": -0.358, "LAK": -0.35, "HSE06": -0.375}, "equal_relaxation_times": {"r²SCAN": -0.452, "PBEsol": -0.453, "LAK": -0.444, "HSE06": -0.472}}, "transverse_magnetoresistance_at_100_T_nm_percent": {"r²SCAN": 0.027, "PBEsol": 0.027, "LAK": 0.027, "HSE06": 0.028}}, "structure_in_r²SCAN": {"conventional_cell": {"lengths_A": [7.0413, 7.0413, 7.0413], "angles_deg": [90.0, 90.0, 90.0]}, "primitive_vectors_A": [[0.0, 3.5206, 3.5206], [3.5206, 0.0, 3.5206], [3.5206, 3.5206, 0.0]], "fractional_sites": [["Sc", 0.0, 0.0, 0.0], ["Cu", 0.6255, 0.6255, 0.6255], ["Cu", 0.6255, 0.6255, 0.1234], ["Cu", 0.6255, 0.1234, 0.6255], ["Cu", 0.1234, 0.6255, 0.6255], ["Sn", 0.25, 0.25, 0.25]]}, "notes_on_the_results": {"doubts": ["In HSE06 the program warned of a possible lower state, with a gap or unpaired spins, though true metals can get that warning too. None was searched for.", "Its lattice has imaginary harmonic phonons at 295 K in r²SCAN, of up to 2.3i meV. Whether the real crystal keeps this structure wasn't calculated. In r²SCAN the program warned that its phonons hadn't converged with their meshes."]}, "run_times": ["r²SCAN relaxation of the crystal, with a search for lower electronic states, in our DFT code (6 atoms): 69 s on 32 vCPUs (Intel Xeon).", "r²SCAN Fermi sheets at 295 K, with their orbits in a magnetic field, in our DFT code (6 atoms): 426 s on 16 vCPUs (Intel Xeon).", "r²SCAN Fermi sheets at 0 K, with their orbits in a magnetic field, in our DFT code, 2 runs (6 atoms): 14 to 45 s each on 16 vCPUs (AMD EPYC, Intel Xeon).", "PBEsol Fermi sheets at 295 K, with their orbits in a magnetic field, in our DFT code (6 atoms): 216 s on 16 vCPUs (Intel Xeon).", "LAK Fermi sheets at 295 K, with their orbits in a magnetic field, in our DFT code (6 atoms): 219 s on 16 vCPUs (Intel Xeon).", "HSE06 Fermi sheets at 295 K, with their orbits in a magnetic field, in our DFT code (6 atoms): 102 s on 16 vCPUs (AMD EPYC).", "r²SCAN with spin–orbit coupling Fermi sheets at 295 K, with their orbits in a magnetic field, in our DFT code, in which at least one calculation stopped for want of memory: 64 s on 16 vCPUs (Intel Xeon).", "r²SCAN with spin–orbit coupling Fermi sheets at 295 K, with their orbits in a magnetic field, in our DFT code (6 atoms): 49 s on 16 vCPUs (Intel Xeon).", "r²SCAN phonons and their Hall coefficient, in our DFT code (6 atoms): 1,675 s on 32 vCPUs (Intel Xeon).", "r²SCAN with spin–orbit coupling Fermi sheets at 295 K, for the sum over their triangles, in our DFT code (6 atoms): 119 s on 16 vCPUs (Intel Xeon)."]}